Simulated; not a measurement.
{"material": "Im-3m Nb(110) on Cmc2₁ WP₂(010)", "family": "joints between two conductors", "design": {"substrate": "WP2", "film": "Nb", "fit": 1}, "method": "One abrupt interface between two stoichiometric slabs in vacuum, at 0 K, with the film strained to the substrate. Indices are on the axes of each space group's standard setting. Each crystal was relaxed beforehand in r²SCAN+rVV10 in VASP. The learned potential PET-MAD ranked its faces and endings, and with D3 chose the arrangement, and but for magnetic metals and some other magnets set the film's thinning and inner displacements and each slab's far face, which DFT holds as they are. r²SCAN+rVV10 in our DFT code (PAW, 480 eV, dipole correction) relaxed up to 6 Å on each side of the interface, and the same atoms of each slab alone, for up to three pairs of endings. The values are those of the pair with the highest work of separation less the cost of its two cuts, which is the potential's less what the bare slabs gain in DFT.", "check_against_measurements": {"summary": "The works were compared with published values for 30 pairs. The 6 pairs of solid elements, whose values rest on estimated surface energies, were 0.27 J/m² off (root mean square), but the 24 of a metal on a carbide, nitride or boride, mostly measured as liquid drops and then raised by 28% (the median by which the solid metals' calculated surface energies exceed their liquids' measured surface tensions), were 1.3 J/m² too high on average, and their differences hardly beat predicting none (1.15 against 1.26 J/m²). The work functions of 41 faces, nearly all of elements, were 0.31 eV off, and 0.11 eV too low on average. Works between other compounds, and the distance, are unchecked. About a fifth of the library was added after this comparison: most of its magnets, ordered alloys and semimetals, every crystal of over 24 atoms, and those with Pr, Nd or a noble gas.", "properties": {"work of separation": {"bar": "missed, with an error in a change of 1.18 J/m², against a bar of 0.45 and 1.44 for predicting no change", "least_change_taken_as_resolved": "1.45 J/m²"}, "contact potential": {"bar": "missed, with an error in a change of 0.41 eV, against a bar of 0.30 and 0.82 for predicting no change", "least_change_taken_as_resolved": "0.45 eV"}}}, "warnings": ["Nothing tests how far the two crystals would react in time, or whether this interface could be grown. Other faces, endings or oxygen contents can give very different values."], "substrate": {"formula": "WP2", "space_group": "Cmc2_1", "lattice_lengths_A": [3.172, 11.144, 4.972], "face": "(010)", "cells_in_the_ending": 1, "outer_planes_before_relaxing": "P, WP at 1.3 Å", "on_the_relaxed_bare_face": "each element's outermost atom lies at a depth of 0.0 Å for P and 1.3 Å for W", "bare_work_function_eV": 5.03}, "film": {"formula": "Nb", "space_group": "Im-3m", "lattice_lengths_A": [3.294, 3.294, 3.294], "face": "(110)", "cells_in_the_ending": 1, "outer_planes_before_relaxing": "Nb, Nb at 2.3 Å", "note": "The lattice lengths are the unstrained crystal's, and the bare levels the strained film's.", "bare_work_function_eV": 4.6}, "fit": "8 cells of Nb(110) on 4 of WP₂(010), with [1-11] along [10-1], in 63.1 Å² and 112 atoms; the film is strained by +3.4% and −0.6% in the plane and −2.1% along its normal", "values": {"work_of_separation_J_per_m2": 4.08, "shortest_distance_across_A": 2.4, "contact_potential_eV": -0.43}, "standard_errors": {}, "definitions": {"work_of_separation_J_per_m2": "The energy to part the interface into two relaxed slabs, with the film still strained.", "shortest_distance_across_A": "The shortest distance between an atom of the substrate and one of the film.", "contact_potential_eV": "The film's work function less the substrate's, on the bare faces that join."}, "search": ["the learned potential PET-MAD, with D3's dispersion, relaxed 32 placings, and has a work of separation of 4.27 J/m² for this one", "WP₂ ends, before relaxing and in one cell of its face, in P, WP at 1.3 Å"], "other_endings": [], "bonding": "shortest distance across 2.40 Å (Nb–P, the film's atom first); contacts within 1.17 times their covalent radii and 0.7 Å of both atoms' shortest: Nb–P 30.1 per nm² at 2.40–3.01 Å, Nb–W 7.9 per nm² at 3.15–3.30 Å", "structure": {"cell_A": [[3.172, 4.972, 0.0], [-9.515, 4.972, 0.0], [0.0, 0.0, 40.32]], "symbols": "P W P P W P P W P P W P P W P P W P P W P P W P P W P P W P P W P P W P P W P P W P P W P P W P P W P P W P P W P P W P P W P P W P P W P P W P Nb Nb Nb Nb Nb Nb Nb Nb Nb Nb Nb Nb Nb Nb Nb Nb Nb Nb Nb Nb Nb Nb Nb Nb Nb Nb Nb Nb Nb Nb Nb Nb Nb Nb Nb Nb Nb Nb Nb Nb", "substrate_atoms": 72, "positions_from_the_learned_potential_A": [[-4.75, 8.76, 7.0], [-6.34, 7.47, 8.41], [-4.75, 5.54, 8.37], [-4.75, 8.05, 10.15], [-6.34, 4.97, 10.31], [-4.76, 6.43, 11.55], [-6.34, 3.98, 12.64], [-4.76, 7.45, 13.84], [-3.17, 5.55, 14.1], [-3.17, 8.04, 15.65], [-7.93, 4.97, 15.92], [-3.17, 6.47, 17.11], [-4.77, 8.92, 18.2], [-6.36, 7.45, 19.44], [-4.76, 5.56, 19.61], [-4.77, 8.05, 21.26], [-6.36, 4.93, 21.39], [-4.78, 6.25, 22.66], [-4.75, 3.79, 7.0], [-3.17, 7.47, 8.41], [-1.58, 5.54, 8.37], [-4.75, 3.08, 10.15], [-3.17, 4.97, 10.31], [-1.58, 6.43, 11.55], [-3.17, 3.98, 12.64], [-1.59, 7.45, 13.84], [-0.0, 5.55, 14.1], [-3.17, 3.07, 15.65], [-4.76, 4.97, 15.92], [-0.0, 6.47, 17.11], [-4.76, 3.95, 18.19], [-3.18, 7.46, 19.43], [-1.57, 5.57, 19.61], [-4.75, 3.12, 21.23], [-3.16, 4.96, 21.39], [-1.58, 6.36, 22.64], [1.59, 3.79, 7.0], [0.0, 2.5, 8.41], [-7.93, 5.54, 8.37], [1.59, 3.08, 10.15], [-9.51, 4.97, 10.31], [-7.93, 6.43, 11.55], [-6.34, 8.95, 12.64], [-7.93, 7.45, 13.84], [-6.34, 5.55, 14.1], [-6.34, 8.04, 15.65], [1.59, 4.97, 15.92], [-6.34, 6.47, 17.11], [1.58, 3.95, 18.2], [0.0, 2.49, 19.44], [-7.95, 5.56, 19.61], [1.56, 3.11, 21.31], [-6.36, 9.9, 21.4], [-7.94, 6.27, 22.63], [-1.58, 3.79, 7.0], [-3.17, 2.5, 8.41], [1.59, 5.54, 8.37], [-1.58, 3.08, 10.15], [0.0, 4.97, 10.31], [-1.58, 1.46, 11.55], [-0.0, 3.98, 12.64], [-1.59, 2.48, 13.84], [-0.0, 0.58, 14.1], [-0.0, 3.07, 15.65], [-1.59, 4.97, 15.92], [-0.0, 1.49, 17.11], [-1.58, 3.96, 18.19], [-3.16, 2.5, 19.42], [1.58, 5.57, 19.62], [-1.57, 3.15, 21.28], [0.01, 4.98, 21.42], [-1.57, 1.4, 22.6], [-2.54, 6.99, 33.32], [-6.31, 3.57, 31.13], [-2.55, 6.99, 28.83], [-6.31, 3.55, 26.45], [-3.13, 6.09, 24.43], [-4.13, 4.5, 33.32], [-4.73, 6.06, 31.13], [-4.14, 4.51, 28.83], [-4.74, 6.06, 26.62], [-4.75, 3.72, 23.78], [-6.9, 5.12, 33.32], [-7.5, 6.68, 31.13], [-6.91, 5.13, 28.83], [-7.6, 6.79, 26.66], [-6.41, 5.92, 24.44], [-5.32, 7.61, 33.32], [-5.92, 9.17, 31.13], [-5.32, 7.61, 28.83], [-5.84, 9.13, 26.47], [-4.79, 8.49, 23.8], [-0.17, 0.77, 33.32], [-0.76, 2.33, 31.13], [-0.17, 0.78, 28.83], [-0.86, 2.39, 26.51], [-0.06, 0.9, 24.42], [1.42, 3.26, 33.32], [0.82, 4.81, 31.13], [1.41, 3.26, 28.83], [0.9, 4.76, 26.54], [1.52, 3.49, 23.95], [0.23, 6.36, 33.32], [-3.54, 2.95, 31.13], [0.23, 6.37, 28.83], [-3.61, 3.01, 26.41], [0.04, 6.1, 24.42], [-1.35, 3.88, 33.32], [-1.95, 5.44, 31.13], [-1.36, 3.88, 28.83], [-1.88, 5.35, 26.67], [-1.54, 3.68, 23.93]], "relaxed_positions_A": [[-4.75, 8.76, 7.0], [-6.34, 7.47, 8.41], [-4.75, 5.54, 8.37], [-4.75, 8.05, 10.15], [-6.34, 4.97, 10.31], [-4.76, 6.43, 11.55], [-6.34, 3.98, 12.64], [-4.76, 7.45, 13.84], [-3.17, 5.55, 14.1], [-3.17, 8.04, 15.65], [-7.93, 4.97, 15.92], [-3.17, 6.47, 17.11], [-4.76, 8.92, 18.2], [-6.35, 7.44, 19.45], [-4.76, 5.55, 19.62], [-4.76, 8.04, 21.28], [-6.35, 4.92, 21.4], [-4.76, 6.28, 22.67], [-4.75, 3.79, 7.0], [-3.17, 7.47, 8.41], [-1.58, 5.54, 8.37], [-4.75, 3.08, 10.15], [-3.17, 4.97, 10.31], [-1.58, 6.43, 11.55], [-3.17, 3.98, 12.64], [-1.59, 7.45, 13.84], [0.0, 5.55, 14.1], [-3.17, 3.07, 15.65], [-4.76, 4.97, 15.92], [0.0, 6.47, 17.11], [-4.76, 3.95, 18.19], [-3.17, 7.45, 19.44], [-1.57, 5.55, 19.62], [-4.75, 3.1, 21.25], [-3.16, 4.95, 21.41], [-1.57, 6.36, 22.63], [1.59, 3.79, 7.0], [0.0, 2.5, 8.41], [-7.93, 5.54, 8.37], [1.59, 3.08, 10.15], [-9.51, 4.97, 10.31], [-7.93, 6.43, 11.55], [-6.34, 8.95, 12.64], [-7.93, 7.45, 13.84], [-6.34, 5.55, 14.1], [-6.34, 8.04, 15.65], [1.59, 4.97, 15.92], [-6.34, 6.47, 17.11], [1.59, 3.94, 18.2], [0.0, 2.48, 19.44], [-7.94, 5.54, 19.62], [1.57, 3.09, 21.31], [-6.36, 9.89, 21.41], [-7.94, 6.3, 22.64], [-1.58, 3.79, 7.0], [-3.17, 2.5, 8.41], [1.59, 5.54, 8.37], [-1.58, 3.08, 10.15], [0.0, 4.97, 10.31], [-1.58, 1.46, 11.55], [0.0, 3.98, 12.64], [-1.59, 2.48, 13.84], [0.0, 0.58, 14.1], [0.0, 3.07, 15.65], [-1.59, 4.97, 15.92], [0.0, 1.49, 17.11], [-1.58, 3.95, 18.19], [-3.16, 2.48, 19.44], [1.59, 5.55, 19.62], [-1.57, 3.12, 21.28], [0.01, 4.96, 21.42], [-1.57, 1.41, 22.6], [-2.55, 7.0, 33.34], [-6.32, 3.59, 31.15], [-2.55, 7.01, 28.85], [-6.32, 3.56, 26.48], [-3.13, 6.1, 24.44], [-4.13, 4.52, 33.34], [-4.73, 6.07, 31.15], [-4.14, 4.52, 28.85], [-4.75, 6.06, 26.64], [-4.74, 3.71, 23.84], [-6.91, 5.14, 33.34], [-7.51, 6.69, 31.15], [-6.91, 5.14, 28.85], [-7.62, 6.78, 26.68], [-6.39, 5.94, 24.44], [-5.32, 7.62, 33.34], [-5.92, 9.18, 31.15], [-5.33, 7.63, 28.85], [-5.88, 9.13, 26.53], [-4.79, 8.51, 23.83], [-0.17, 0.79, 33.34], [-0.77, 2.34, 31.15], [-0.17, 0.79, 28.85], [-0.85, 2.38, 26.55], [-0.06, 0.91, 24.42], [1.42, 3.27, 33.34], [0.82, 4.83, 31.15], [1.41, 3.28, 28.85], [0.9, 4.8, 26.57], [1.52, 3.52, 23.97], [0.23, 6.38, 33.34], [-3.54, 2.97, 31.15], [0.22, 6.38, 28.85], [-3.59, 3.01, 26.51], [0.05, 6.13, 24.43], [-1.36, 3.89, 33.34], [-1.96, 5.45, 31.15], [-1.36, 3.9, 28.85], [-1.86, 5.37, 26.7], [-1.54, 3.68, 23.99]], "largest_force_eV_per_A": 0.066}, "run_times": ["structure search with the learned potential PET-MAD and D3 (112 atoms): 145 s on 16 vCPUs (Intel Xeon).", "r²SCAN+rVV10 relaxation of a slab in our DFT code, 3 runs (40 to 112 atoms): 61 to 201 s each on 16 vCPUs (AMD EPYC, Intel Xeon).", "r²SCAN+rVV10 single point of a slab in our DFT code, 3 runs (40 to 112 atoms): 32 to 174 s each on 16 vCPUs (AMD EPYC, Intel Xeon)."]}